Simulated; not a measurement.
{"formula": "Sr3Sc2O6", "space_group": "I4/mmm", "property": "point defect", "of": {"defect": "interstitial Sr"}, "method": {"name": "r²SCAN supercell at one k-point, searched from several starting structures in PBEsol, corrected for its size, and set against HSE06's band edges", "program": "VASP 6.6.1, with our DFT code for the band edges and the permittivity, and pydefect 0.10.1 for the correction"}, "notes": ["Charges from +2 to 0 were calculated, in a supercell of 99 atoms whose images lie 12.2 Å apart. There, at one mean-value k-point, away from Γ, VASP relaxed six defect structures with PBEsol, and then, with r²SCAN, the best at each charge that the defect held. A relaxation stops, often at its first step in the second functional, once it is predicted to gain under 4 meV more in the first or 8 meV in the second, and that gain is counted. One that runs out of steps may have up to 50 meV left. The size correction (after Kumagai and Oba) uses a static permittivity of 14 to 30 by axis.", "Only its likeliest places were calculated, so a lower one may have been missed. Only the nearest neighbours are listed, so longer bonds may be left out. HSE06 often makes so wide a gap too narrow, by a few tenths of an eV or, in the widest, by over 2 eV, so levels may lie further from one edge or both than is given, and one just inside the true gap may be missed. The edges' error also passes into the formation energies of charged states, and of those with a shallow or localised carrier.", "The remaining notes are on the crystal's structure and ground state.", "The gap in r²SCAN is typically 20 to 30% too narrow, by our tests."], "caution": "Some of these results are doubtful; see the notes after them.", "values": {"host_band_gap_eV": 4.04, "stable_charges": [2, 1], "further_charges_may_be_stable": true, "transition_levels": [{"charges": "+2/+1", "above_valence_band_eV": null, "below_conduction_band_eV": null}], "formation_energy_with_fermi_level_at_valence_band_top_eV": {"+2": -4.36, "+1": null}, "formation_energy_with_fermi_level_in_mid_gap_eV": -0.31, "growth_for_these_energies": {"favours_the_defect": "most", "chemical_potentials_from_elements_at_0_K_eV": {"Sr": 0.0}, "in_equilibrium_with": ["the phases into which the crystal would decompose, in its place", "elemental Sr"]}, "opposite_growth": {"chemical_potentials_from_elements_at_0_K_eV": {"Sr": -4.85}, "in_equilibrium_with": ["the phases into which the crystal would decompose, in its place", "O₂ gas at 1000 K and 1 bar", "solid SrO from the Materials Project"], "adds_to_formation_energy_eV": 4.85}, "unpaired_electrons": {"+2": 0, "+1": 1}}, "structure": {"cell": {"a": 4.056, "c": 20.066}, "sites": [["Sr", "2a", 0, 0, 0], ["Sr", "4e", 0, 0, 0.1811], ["Sc", "4e", 0, 0, 0.3986], ["O", "4e", 0, 0, 0.3013], ["O", "8g", 0, 0.5, 0.0826]], "relaxed_in": "r²SCAN", "starting_structure": "a calculated one, made by putting other elements into a structure from the Materials Project or the Crystallography Open Database and relaxing it with the learned potential PET-OMat"}, "ground_state": {"method": "r²SCAN", "program": "our DFT code", "energy_above_hull_meV_per_atom": 35, "magnetic_order": "none"}, "notes_on_the_results": {"notes": ["Aligned by the mean electrostatic potential, HSE06's valence-band top lies 0.74 eV below r²SCAN's, and its conduction-band bottom 0.31 eV above r²SCAN's, whose gap is 3.00 eV with the supercell's settings. Unless it is said below, a deep level stays put while those edges move, so its depth changes by that edge's shift.", "It isn't known whether the defect can turn negative.", "At a charge of +2, it has 6 O at 2.51 Å and 4 Sr at 2.95 Å, and 2 O atoms have moved 0.9 Å towards it. At a charge of +1 the defect has the localised electron. It is shared by two Sc, which close from 4.18 to 3.99 Å and hold 24% and 19% of its orbital. Farther out, one O at 4.13 Å moves most, by 0.20 Å.", "These energies put the crystal 35 meV per atom above its competing phases of other formulas, so it is taken as level with them, which narrows the chemical potentials' range or fixes them.", "The following capture's numbers are only for information, and aren't settled, since the energy of one of its two charges isn't. At a charge of +1 the defect can capture a hole from the valence-band top, which frees 3.52 eV. The atoms then move, by 2.3 amu^½ Å in mass-weighted distance, and give 0.89 eV to phonons, so the emission peaks at 2.63 eV. Of that relaxation, 0.33 eV is the correction for the cell's size, mostly for the ions' polarisation beyond it. The motion and its forces are only those within the cell. By the forces that set off that motion, the phonons' mean energy is 58 meV, and so the Huang–Rhys factor is 15. That makes the band 0.53 eV wide at half its height in the cold, and 0.59 eV at 300 K. The two states' parabolas cross 2.0 eV up, which is the classical barrier to capture without light. Any error in HSE06's gap passes into these energies.", "At a charge of +1 the electron is loosely trapped. In our tests such ones came out up to 1.1 eV deeper than in HSE06, so that charge's energy and levels aren't settled. Whether a charge more negative than +1 is stable isn't known, since that turns on an energy that this method can't give.", "These numbers aren't settled, and are only for information. With the Fermi level at the valence-band top, the formation energy came out at −0.84 eV at a charge of +1 and 3.18 eV or less at 0. A bound isn't a run's energy, but that of the next charge with a weakly bound carrier added. A localised carrier's energy is from an orbital of the distorted cell without it, and moves with its band edge from r²SCAN to HSE06. Counted from the valence-band top, the runs put the level (+2/+1) at 3.52 eV.", "O₂ is taken as no richer than at 1000 K and 1 bar, and all else is at 0 K. With the Fermi level less than 2.18 eV above the valence-band top its energy is below zero, so it would form until it had pushed the Fermi level back."], "on_the_method": {"known_error": "This sort of defect wasn't checked systematically, but donors' levels deeper than 0.1 eV were 0.4 eV from measured ones on average, and anion vacancies' 0.6 eV; formation energies were 0.5 eV off for Schottky and Frenkel pairs, nearly all in halides, and a like calculation of neutral oxygen vacancies was 0.8 eV off."}}, "run_times": {"this_property": ["Our DFT code, r²SCAN single point (11 atoms, 64 k-points): 7 s on 4 vCPUs (AMD EPYC).", "Our DFT code, HSE06 single point with band energies (11 atoms, 49 k-points, bands at 2 k-points): 30 s on 16 vCPUs (AMD EPYC).", "Our DFT code, r²SCAN single point with band energies (11 atoms, 147 k-points, bands at 4 k-points): 10 s on 4 vCPUs (AMD EPYC).", "Our DFT code, r²SCAN DFPT Γ-point phonons, permittivity and Born charges with their ground state (11 atoms, 64 k-points, further k-points of its own for the field's response): 15 s on 16 vCPUs (AMD EPYC).", "pydefect, finite-size charge corrections, 8 runs: 2 to 5 s each on 4 vCPUs, summing to 27 s.", "Its runs, timed or not, include those on the perfect crystal, and any on an element, but not those behind its hull of competing phases."]}}